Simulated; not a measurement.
{"material": "amorphous Sc₀.₉Ca₀.₁O₁.₄₅ on 4H-SiC", "family": "amorphous insulators on GaN and silicon carbide", "design": {"channel": "4H-SiC", "host": "Sc", "guest": "Ca", "share": 0.1, "nitrogen": 0}, "what": "one periodic stack of amorphous Sc₀.₉Ca₀.₁O₁.₄₅ and 4H-SiC(0001), with two interfaces", "formula": "Ca4Sc36C120H24O70Si120", "method": "Quenched from the melt with the learned potential PET-MAD, and partly relaxed in r²SCAN with the channel's inner planes held. The barriers use this stack's line-up, HSE06 edges for the channel, and dielectric-dependent PBE0 edges for the vibrating glass. The channel is two mirrored halves, whose backs are capped with hydrogen and face each other across a gap.", "check_against_measurements": {"summary": "Barriers for holes were compared with 18 photoemission values from three groups, mostly of simple oxides on GaN. A change of insulator within one group's values was 0.63 eV off, against 1.03 eV for predicting no change, but among the metal oxides alone it was hardly better than predicting no change. Barriers for electrons failed the same check (1.6 eV off, no better than no change), and oxynitrides, the interface's own dipole and the other properties are unchecked.", "properties": {"barrier for holes": {"bar": "missed, with an error in a change of 0.63 eV, where 0.5 was allowed and predicting no change gives 1.03", "least_change_taken_as_resolved": "0.65 eV"}}, "failed": {"barrier for electrons": "an error in a change of 1.63 eV, against a bar of 0.50 and 1.60 for predicting no change"}}, "known_limit": "Against 12 measured cases on GaN and SiC, ten of this method's conduction edges were within about 0.8 eV, as often high as low. MgO's was about 3 eV too low, and that of an oxide of Al and Ti 1.5 eV too high. So a change in the barrier for electrons between insulators was no better than predicting none.", "caveats": ["By our own rule, a cell is partly crystallised if its cations' strongest Bragg peak is over half a perfect crystal's. Glassy ones have 0.15 to 0.4 of it, and some lie between.", "The hybrid's gaps of these glasses can miss those of real films by about 2 eV either way. Silica's is 9.9 eV against a measured 8.9 (Afanas'ev and Stesmans, 2000), and MgO's barriers on GaN are 2.3 eV for holes and 0.1 for electrons, against a measured 1.2 and 2.8 (Supardan and colleagues, 2019)."], "quench_ps": 13.8, "partly_crystallised": false, "strongest_bragg_peak_of_the_cations": 0.28, "barriers_ev": {"electrons": 0.702, "holes": 2.232}, "r2scan_gap_at_one_k_point_ev": 2.474, "largest_force_left_ev_angstrom": 0.151, "structure_from_learned_potential": {"lattice_angstrom": [[9.228, 5.328, 0.0], [-9.228, 5.328, 0.0], [0.0, 0.0, 46.501]], "sites_fractional": [["Si", 0.0031, 0.4985, 0.589], ["Si", 0.1662, 0.8342, 0.5902], ["Si", 0.9944, 0.9956, 0.5911], ["Si", 0.1681, 0.3325, 0.5909], ["Si", 0.337, 0.6683, 0.5886], ["Si", 0.3372, 0.166, 0.5905], ["Si", 0.5003, 0.4972, 0.5902], ["Si", 0.6655, 0.8302, 0.5873], ["Si", 0.5037, 0.0032, 0.5884], ["Si", 0.6705, 0.3349, 0.5888], ["Si", 0.8345, 0.6612, 0.589], ["Si", 0.8328, 0.1635, 0.5902], ["C", 0.1685, 0.6677, 0.5763], ["C", 0.3335, 0.9989, 0.5761], ["C", 0.1661, 0.1637, 0.578], ["C", 0.3342, 0.4993, 0.5763], ["C", 0.5005, 0.8343, 0.575], ["C", 0.5017, 0.3326, 0.576], ["C", 0.6675, 0.6628, 0.5759], ["C", 0.833, 0.9984, 0.5755], ["C", 0.6695, 0.168, 0.5756], ["C", 0.8371, 0.4986, 0.5752], ["C", 0.9996, 0.8323, 0.5766], ["C", 0.0012, 0.3309, 0.5766], ["Si", 0.1669, 0.667, 0.5354], ["Si", 0.333, 0.9999, 0.5354], ["Si", 0.1663, 0.166, 0.5362], ["Si", 0.3333, 0.4996, 0.5355], ["Si", 0.4998, 0.8335, 0.5347], ["Si", 0.5, 0.3332, 0.5354], ["Si", 0.6668, 0.6656, 0.5352], ["Si", 0.8337, 0.0001, 0.5352], ["Si", 0.6673, 0.167, 0.5351], ["Si", 0.834, 0.4997, 0.5349], ["Si", 1.0, 0.8335, 0.5356], ["Si", 0.0002, 0.3327, 0.5356], ["C", 0.1667, 0.5, 0.5218], ["C", 0.3333, 0.8333, 0.5218], ["C", 0.1667, 1.0, 0.5218], ["C", 0.3333, 0.3333, 0.5218], ["C", 0.5, 0.6667, 0.5218], ["C", 0.5, 0.1667, 0.5218], ["C", 0.6667, 0.5, 0.5218], ["C", 0.8333, 0.8333, 0.5218], ["C", 0.6667, 1.0, 0.5218], ["C", 0.8333, 0.3333, 0.5218], ["C", 0.0, 0.6667, 0.5218], ["C", 0.0, 0.1667, 0.5218], ["Si", 0.1667, 0.5, 0.481], ["Si", 0.3333, 0.8333, 0.481], ["Si", 0.1667, 1.0, 0.481], ["Si", 0.3333, 0.3333, 0.481], ["Si", 0.5, 0.6667, 0.481], ["Si", 0.5, 0.1667, 0.481], ["Si", 0.6667, 0.5, 0.481], ["Si", 0.8333, 0.8333, 0.481], ["Si", 0.6667, 1.0, 0.481], ["Si", 0.8333, 0.3333, 0.481], ["Si", 0.0, 0.6667, 0.481], ["Si", 0.0, 0.1667, 0.481], ["C", 0.1667, 0.6667, 0.4675], ["C", 0.3333, 0.0, 0.4675], ["C", 0.1667, 0.1667, 0.4675], ["C", 0.3333, 0.5, 0.4675], ["C", 0.5, 0.8333, 0.4675], ["C", 0.5, 0.3333, 0.4675], ["C", 0.6667, 0.6667, 0.4675], ["C", 0.8333, 0.0, 0.4675], ["C", 0.6667, 0.1667, 0.4675], ["C", 0.8333, 0.5, 0.4675], ["C", 0.0, 0.8333, 0.4675], ["C", 0.0, 0.3333, 0.4675], ["Si", 0.1667, 0.6667, 0.4269], ["Si", 0.3333, 0.0, 0.4269], ["Si", 0.1667, 0.1667, 0.4269], ["Si", 0.3333, 0.5, 0.4269], ["Si", 0.5, 0.8333, 0.4269], ["Si", 0.5, 0.3333, 0.4269], ["Si", 0.6667, 0.6667, 0.4269], ["Si", 0.8333, 0.0, 0.4269], ["Si", 0.6667, 0.1667, 0.4269], ["Si", 0.8333, 0.5, 0.4269], ["Si", 0.0, 0.8333, 0.4269], ["Si", 0.0, 0.3333, 0.4269], ["C", 1.0, 0.5, 0.4135], ["C", 0.1667, 0.8333, 0.4135], ["C", 0.0, 0.0, 0.4135], ["C", 0.1667, 0.3333, 0.4135], ["C", 0.3333, 0.6667, 0.4135], ["C", 0.3333, 0.1667, 0.4135], ["C", 0.5, 0.5, 0.4135], ["C", 0.6667, 0.8333, 0.4135], ["C", 0.5, 1.0, 0.4135], ["C", 0.6667, 0.3333, 0.4135], ["C", 0.8333, 0.6667, 0.4135], ["C", 0.8333, 0.1667, 0.4135], ["Si", 1.0, 0.5, 0.3727], ["Si", 0.1667, 0.8333, 0.3727], ["Si", 0.0, 0.0, 0.3727], ["Si", 0.1667, 0.3333, 0.3727], ["Si", 0.3333, 0.6667, 0.3727], ["Si", 0.3333, 0.1667, 0.3727], ["Si", 0.5, 0.5, 0.3727], ["Si", 0.6667, 0.8333, 0.3727], ["Si", 0.5, 1.0, 0.3727], ["Si", 0.6667, 0.3333, 0.3727], ["Si", 0.8333, 0.6667, 0.3727], ["Si", 0.8333, 0.1667, 0.3727], ["C", 0.1667, 0.6667, 0.3592], ["C", 0.3333, 0.0, 0.3592], ["C", 0.1667, 0.1667, 0.3592], ["C", 0.3333, 0.5, 0.3592], ["C", 0.5, 0.8333, 0.3592], ["C", 0.5, 0.3333, 0.3592], ["C", 0.6667, 0.6667, 0.3592], ["C", 0.8333, 0.0, 0.3592], ["C", 0.6667, 0.1667, 0.3592], ["C", 0.8333, 0.5, 0.3592], ["C", 0.0, 0.8333, 0.3592], ["C", 0.0, 0.3333, 0.3592], ["H", 0.1667, 0.6667, 0.3362], ["H", 0.3333, 0.0, 0.3362], ["H", 0.1667, 0.1667, 0.3362], ["H", 0.3333, 0.5, 0.3362], ["H", 0.5, 0.8333, 0.3362], ["H", 0.5, 0.3333, 0.3362], ["H", 0.6667, 0.6667, 0.3362], ["H", 0.8333, 0.0, 0.3362], ["H", 0.6667, 0.1667, 0.3362], ["H", 0.8333, 0.5, 0.3362], ["H", 0.0, 0.8333, 0.3362], ["H", 0.0, 0.3333, 0.3362], ["Si", 0.9978, 0.4962, 0.9997], ["Si", 0.1655, 0.8382, 0.0002], ["Si", 0.9989, 0.0015, 0.9992], ["Si", 0.1704, 0.3374, 0.0024], ["Si", 0.3315, 0.6717, 0.9998], ["Si", 0.3344, 0.1699, 0.9991], ["Si", 0.4988, 0.5043, 0.9996], ["Si", 0.6604, 0.8362, 0.998], ["Si", 0.5021, 0.0084, 0.9999], ["Si", 0.6652, 0.339, 0.0], ["Si", 0.8308, 0.6668, 0.9986], ["Si", 0.8376, 0.1705, 0.999], ["C", 0.164, 0.6688, 0.0129], ["C", 0.3339, 0.0037, 0.0134], ["C", 0.1665, 0.1667, 0.0134], ["C", 0.335, 0.5064, 0.0139], ["C", 0.4982, 0.8384, 0.0131], ["C", 0.4983, 0.337, 0.0132], ["C", 0.6658, 0.6707, 0.0122], ["C", 0.8312, 0.0008, 0.0122], ["C", 0.6707, 0.1729, 0.0127], ["C", 0.8327, 0.5026, 0.0132], ["C", 0.9969, 0.8345, 0.0129], ["C", 0.0009, 0.3329, 0.0142], ["Si", 0.1662, 0.6671, 0.0538], ["Si", 0.3335, 0.0006, 0.054], ["Si", 0.1666, 0.166, 0.0541], ["Si", 0.3341, 0.5015, 0.0544], ["Si", 0.4998, 0.8342, 0.0538], ["Si", 0.4996, 0.334, 0.0539], ["Si", 0.6667, 0.6676, 0.0535], ["Si", 0.8328, 1.0, 0.0535], ["Si", 0.6678, 0.1678, 0.0538], ["Si", 0.8332, 0.5007, 0.0538], ["Si", 0.999, 0.8333, 0.0538], ["Si", 0.9996, 0.3329, 0.0544], ["C", 0.1667, 0.5, 0.0676], ["C", 0.3333, 0.8333, 0.0676], ["C", 0.1667, 1.0, 0.0676], ["C", 0.3333, 0.3333, 0.0676], ["C", 0.5, 0.6667, 0.0676], ["C", 0.5, 0.1667, 0.0676], ["C", 0.6667, 0.5, 0.0676], ["C", 0.8333, 0.8333, 0.0676], ["C", 0.6667, 1.0, 0.0676], ["C", 0.8333, 0.3333, 0.0676], ["C", 0.0, 0.6667, 0.0676], ["C", 0.0, 0.1667, 0.0676], ["Si", 0.1667, 0.5, 0.1083], ["Si", 0.3333, 0.8333, 0.1083], ["Si", 0.1667, 1.0, 0.1083], ["Si", 0.3333, 0.3333, 0.1083], ["Si", 0.5, 0.6667, 0.1083], ["Si", 0.5, 0.1667, 0.1083], ["Si", 0.6667, 0.5, 0.1083], ["Si", 0.8333, 0.8333, 0.1083], ["Si", 0.6667, 1.0, 0.1083], ["Si", 0.8333, 0.3333, 0.1083], ["Si", 0.0, 0.6667, 0.1083], ["Si", 0.0, 0.1667, 0.1083], ["C", 0.1667, 0.6667, 0.1219], ["C", 0.3333, 0.0, 0.1219], ["C", 0.1667, 0.1667, 0.1219], ["C", 0.3333, 0.5, 0.1219], ["C", 0.5, 0.8333, 0.1219], ["C", 0.5, 0.3333, 0.1219], ["C", 0.6667, 0.6667, 0.1219], ["C", 0.8333, 0.0, 0.1219], ["C", 0.6667, 0.1667, 0.1219], ["C", 0.8333, 0.5, 0.1219], ["C", 0.0, 0.8333, 0.1219], ["C", 0.0, 0.3333, 0.1219], ["Si", 0.1667, 0.6667, 0.1625], ["Si", 0.3333, 0.0, 0.1625], ["Si", 0.1667, 0.1667, 0.1625], ["Si", 0.3333, 0.5, 0.1625], ["Si", 0.5, 0.8333, 0.1625], ["Si", 0.5, 0.3333, 0.1625], ["Si", 0.6667, 0.6667, 0.1625], ["Si", 0.8333, 0.0, 0.1625], ["Si", 0.6667, 0.1667, 0.1625], ["Si", 0.8333, 0.5, 0.1625], ["Si", 0.0, 0.8333, 0.1625], ["Si", 0.0, 0.3333, 0.1625], ["C", 1.0, 0.5, 0.1759], ["C", 0.1667, 0.8333, 0.1759], ["C", 0.0, 0.0, 0.1759], ["C", 0.1667, 0.3333, 0.1759], ["C", 0.3333, 0.6667, 0.1759], ["C", 0.3333, 0.1667, 0.1759], ["C", 0.5, 0.5, 0.1759], ["C", 0.6667, 0.8333, 0.1759], ["C", 0.5, 1.0, 0.1759], ["C", 0.6667, 0.3333, 0.1759], ["C", 0.8333, 0.6667, 0.1759], ["C", 0.8333, 0.1667, 0.1759], ["Si", 1.0, 0.5, 0.2166], ["Si", 0.1667, 0.8333, 0.2166], ["Si", 0.0, 0.0, 0.2166], ["Si", 0.1667, 0.3333, 0.2166], ["Si", 0.3333, 0.6667, 0.2166], ["Si", 0.3333, 0.1667, 0.2166], ["Si", 0.5, 0.5, 0.2166], ["Si", 0.6667, 0.8333, 0.2166], ["Si", 0.5, 1.0, 0.2166], ["Si", 0.6667, 0.3333, 0.2166], ["Si", 0.8333, 0.6667, 0.2166], ["Si", 0.8333, 0.1667, 0.2166], ["C", 0.1667, 0.6667, 0.2301], ["C", 0.3333, 0.0, 0.2301], ["C", 0.1667, 0.1667, 0.2301], ["C", 0.3333, 0.5, 0.2301], ["C", 0.5, 0.8333, 0.2301], ["C", 0.5, 0.3333, 0.2301], ["C", 0.6667, 0.6667, 0.2301], ["C", 0.8333, 0.0, 0.2301], ["C", 0.6667, 0.1667, 0.2301], ["C", 0.8333, 0.5, 0.2301], ["C", 0.0, 0.8333, 0.2301], ["C", 0.0, 0.3333, 0.2301], ["H", 0.1667, 0.6667, 0.2532], ["H", 0.3333, 0.0, 0.2532], ["H", 0.1667, 0.1667, 0.2532], ["H", 0.3333, 0.5, 0.2532], ["H", 0.5, 0.8333, 0.2532], ["H", 0.5, 0.3333, 0.2532], ["H", 0.6667, 0.6667, 0.2532], ["H", 0.8333, 0.0, 0.2532], ["H", 0.6667, 0.1667, 0.2532], ["H", 0.8333, 0.5, 0.2532], ["H", 0.0, 0.8333, 0.2532], ["H", 0.0, 0.3333, 0.2532], ["O", 0.7691, 0.7803, 0.669], ["O", 0.2174, 0.7891, 0.7899], ["Sc", 0.4277, 0.8509, 0.7073], ["Sc", 0.3559, 0.1191, 0.7084], ["O", 0.243, 0.6179, 0.7343], ["Sc", 0.1476, 0.8834, 0.7615], ["O", 0.1438, 0.367, 0.9135], ["Sc", 0.2409, 0.2865, 0.7677], ["O", 0.4299, 0.4096, 0.7909], ["O", 0.2049, 0.8015, 0.8485], ["O", 0.8479, 0.1236, 0.8331], ["Sc", 0.2278, 0.4519, 0.712], ["O", 0.86, 0.0614, 0.6913], ["O", 0.6846, 0.3443, 0.6239], ["O", 0.1729, 0.333, 0.8491], ["O", 0.1846, 0.3437, 0.9671], ["O", 0.9672, 0.9744, 0.6266], ["O", 0.4957, 0.4965, 0.6253], ["O", 0.514, 0.0277, 0.9645], ["Sc", 0.6059, 0.4563, 0.9331], ["O", 0.053, 0.2699, 0.7292], ["O", 0.5062, 0.5102, 0.8469], ["O", 0.0196, 0.6077, 0.8927], ["O", 0.0123, 0.4978, 0.6248], ["O", 0.8212, 0.5913, 0.8411], ["Sc", 0.7881, 0.981, 0.6502], ["O", 0.3601, 0.4213, 0.7371], ["Sc", 0.3343, 0.484, 0.8241], ["Sc", 0.5537, 0.4174, 0.7494], ["Sc", 0.3561, 0.7928, 0.8221], ["O", 0.9072, 0.8821, 0.7316], ["O", 0.4103, 0.6868, 0.9098], ["O", 0.8422, 0.6442, 0.6242], ["Sc", 0.0423, 0.0813, 0.7172], ["O", 0.1902, 0.0946, 0.7488], ["O", 0.561, 0.8351, 0.6758], ["O", 0.4256, 0.432, 0.9081], ["Sc", 0.553, 0.1914, 0.654], ["Sc", 0.0264, 0.7056, 0.8219], ["O", 0.6374, 0.033, 0.9141], ["O", 0.1874, 0.1375, 0.6861], ["Sc", 0.6942, 0.2021, 0.9399], ["Sc", 0.2344, 0.7155, 0.8839], ["O", 0.5041, 0.2288, 0.7363], ["Sc", 0.3427, 0.8573, 0.6473], ["Ca", 0.8068, 0.8275, 0.9359], ["O", 0.355, 0.1735, 0.6255], ["O", 0.3429, 0.6778, 0.6247], ["Sc", 0.2348, 0.0119, 0.936], ["Sc", 0.8823, 0.2534, 0.701], ["Sc", 0.9545, 0.8016, 0.6514], ["Sc", 0.7183, 0.8241, 0.7105], ["Sc", 0.3192, 0.2949, 0.6553], ["Sc", 0.2361, 0.2946, 0.8879], ["Sc", 0.8153, 0.5363, 0.8824], ["Sc", 0.1832, 0.5121, 0.6506], ["Sc", 0.5435, 0.6659, 0.6528], ["O", 0.0207, 0.5142, 0.8128], ["Sc", 0.0079, 0.3181, 0.8248], ["O", 0.0078, 0.6679, 0.7473], ["Sc", 0.7231, 0.9049, 0.8229], ["O", 0.4721, 0.2861, 0.6774], ["O", 0.6543, 0.6323, 0.7329], ["O", 0.4323, 0.0118, 0.6797], ["O", 0.5766, 0.8605, 0.7332], ["O", 0.7004, 0.3544, 0.9084], ["O", 0.85, 0.1758, 0.9626], ["O", 0.3346, 0.675, 0.9643], ["O", 0.9602, 0.654, 0.6774], ["O", 0.2514, 0.888, 0.7223], ["O", 0.3355, 0.1662, 0.9638], ["Ca", 0.6628, 0.0499, 0.867], ["O", 0.9999, 0.0073, 0.9632], ["O", 0.3396, 0.4903, 0.6733], ["O", 0.5064, 0.0121, 0.6237], ["O", 0.1403, 0.1091, 0.9119], ["O", 0.8262, 0.147, 0.625], ["O", 0.0462, 0.4354, 0.6854], ["O", 0.3376, 0.6324, 0.7959], ["O", 0.9916, 0.4767, 0.9655], ["O", 0.3545, 0.6536, 0.8541], ["O", 0.5586, 0.9412, 0.8232], ["Sc", 0.0422, 0.1989, 0.9415], ["O", 0.7193, 0.5037, 0.7774], ["Sc", 0.4725, 0.8626, 0.9362], ["Sc", 0.3291, 0.5103, 0.9384], ["O", 0.6826, 0.7332, 0.7961], ["O", 0.6526, 0.8215, 0.6222], ["O", 0.7497, 0.2889, 0.6766], ["O", 0.1644, 0.8372, 0.626], ["O", 0.6554, 0.3406, 0.9646], ["Sc", 0.6491, 0.5453, 0.8142], ["Ca", 0.0175, 0.6475, 0.9402], ["Ca", 0.4926, 0.6671, 0.7613], ["O", 0.1599, 0.8498, 0.965], ["O", 0.9862, 0.8214, 0.7921], ["O", 0.6451, 0.8386, 0.9628], ["O", 0.6809, 0.8403, 0.8634], ["O", 0.8257, 0.6613, 0.9628], ["Sc", 0.5279, 0.649, 0.8783], ["O", 0.7218, 0.6289, 0.9055], ["Sc", 0.1013, 0.6763, 0.7092], ["O", 0.1321, 0.3573, 0.7906], ["Sc", 0.1459, 0.5795, 0.7763], ["Sc", 0.8552, 0.4723, 0.6526], ["Sc", 0.8329, 0.7062, 0.761], ["O", 0.3009, 0.8796, 0.9141], ["O", 0.1776, 0.343, 0.6263], ["O", 0.2592, 0.7073, 0.678], ["O", 0.4938, 0.5056, 0.9638]]}, "structure_after_r2scan": {"lattice_angstrom": [[9.228, 5.328, 0.0], [-9.228, 5.328, 0.0], [0.0, 0.0, 46.501]], "sites_fractional": [["Si", 0.0028, 0.4971, 0.5891], ["Si", 0.1657, 0.8328, 0.5901], ["Si", 0.9946, 0.9947, 0.5909], ["Si", 0.1678, 0.3312, 0.5908], ["Si", 0.3365, 0.667, 0.5886], ["Si", 0.3371, 0.1647, 0.5905], ["Si", 0.4998, 0.4959, 0.5901], ["Si", 0.6649, 0.8291, 0.5875], ["Si", 0.5032, 0.0017, 0.5885], ["Si", 0.6699, 0.3334, 0.5888], ["Si", 0.8335, 0.6597, 0.589], ["Si", 0.8322, 0.1623, 0.5903], ["C", 0.168, 0.6665, 0.5765], ["C", 0.3332, 0.9978, 0.5761], ["C", 0.1662, 0.1628, 0.578], ["C", 0.3339, 0.4983, 0.5763], ["C", 0.5003, 0.8331, 0.5751], ["C", 0.5014, 0.3317, 0.5761], ["C", 0.6671, 0.6621, 0.576], ["C", 0.8326, 0.9973, 0.5757], ["C", 0.669, 0.1668, 0.5757], ["C", 0.8367, 0.4974, 0.5753], ["C", 0.999, 0.831, 0.5767], ["C", 0.0008, 0.3297, 0.5767], ["Si", 0.1668, 0.6667, 0.5354], ["Si", 0.333, 0.9996, 0.5354], ["Si", 0.1663, 0.1657, 0.5362], ["Si", 0.3333, 0.4995, 0.5355], ["Si", 0.4997, 0.8334, 0.5348], ["Si", 0.5001, 0.333, 0.5355], ["Si", 0.6667, 0.6654, 0.5353], ["Si", 0.8335, 0.9998, 0.5352], ["Si", 0.6672, 0.1667, 0.5352], ["Si", 0.8339, 0.4994, 0.535], ["Si", 0.9999, 0.8332, 0.5356], ["Si", 1.0, 0.3323, 0.5357], ["C", 0.1667, 0.5, 0.5218], ["C", 0.3333, 0.8333, 0.5218], ["C", 0.1667, 1.0, 0.5218], ["C", 0.3333, 0.3333, 0.5218], ["C", 0.5, 0.6667, 0.5218], ["C", 0.5, 0.1667, 0.5218], ["C", 0.6667, 0.5, 0.5218], ["C", 0.8333, 0.8333, 0.5218], ["C", 0.6667, 1.0, 0.5218], ["C", 0.8333, 0.3333, 0.5218], ["C", 0.0, 0.6667, 0.5218], ["C", 0.0, 0.1667, 0.5218], ["Si", 0.1667, 0.5, 0.481], ["Si", 0.3333, 0.8333, 0.481], ["Si", 0.1667, 1.0, 0.481], ["Si", 0.3333, 0.3333, 0.481], ["Si", 0.5, 0.6667, 0.481], ["Si", 0.5, 0.1667, 0.481], ["Si", 0.6667, 0.5, 0.481], ["Si", 0.8333, 0.8333, 0.481], ["Si", 0.6667, 1.0, 0.481], ["Si", 0.8333, 0.3333, 0.481], ["Si", 0.0, 0.6667, 0.481], ["Si", 0.0, 0.1667, 0.481], ["C", 0.1667, 0.6667, 0.4675], ["C", 0.3333, 0.0, 0.4675], ["C", 0.1667, 0.1667, 0.4675], ["C", 0.3333, 0.5, 0.4675], ["C", 0.5, 0.8333, 0.4675], ["C", 0.5, 0.3333, 0.4675], ["C", 0.6667, 0.6667, 0.4675], ["C", 0.8333, 0.0, 0.4675], ["C", 0.6667, 0.1667, 0.4675], ["C", 0.8333, 0.5, 0.4675], ["C", 0.0, 0.8333, 0.4675], ["C", 0.0, 0.3333, 0.4675], ["Si", 0.1667, 0.6667, 0.4269], ["Si", 0.3333, 0.0, 0.4269], ["Si", 0.1667, 0.1667, 0.4269], ["Si", 0.3333, 0.5, 0.4269], ["Si", 0.5, 0.8333, 0.4269], ["Si", 0.5, 0.3333, 0.4269], ["Si", 0.6667, 0.6667, 0.4269], ["Si", 0.8333, 0.0, 0.4269], ["Si", 0.6667, 0.1667, 0.4269], ["Si", 0.8333, 0.5, 0.4269], ["Si", 0.0, 0.8333, 0.4269], ["Si", 0.0, 0.3333, 0.4269], ["C", 1.0, 0.5, 0.4135], ["C", 0.1667, 0.8333, 0.4135], ["C", 0.0, 0.0, 0.4135], ["C", 0.1667, 0.3333, 0.4135], ["C", 0.3333, 0.6667, 0.4135], ["C", 0.3333, 0.1667, 0.4135], ["C", 0.5, 0.5, 0.4135], ["C", 0.6667, 0.8333, 0.4135], ["C", 0.5, 1.0, 0.4135], ["C", 0.6667, 0.3333, 0.4135], ["C", 0.8333, 0.6667, 0.4135], ["C", 0.8333, 0.1667, 0.4135], ["Si", 1.0, 0.5, 0.3727], ["Si", 0.1667, 0.8333, 0.3727], ["Si", 0.0, 0.0, 0.3727], ["Si", 0.1667, 0.3333, 0.3727], ["Si", 0.3333, 0.6667, 0.3727], ["Si", 0.3333, 0.1667, 0.3727], ["Si", 0.5, 0.5, 0.3727], ["Si", 0.6667, 0.8333, 0.3727], ["Si", 0.5, 1.0, 0.3727], ["Si", 0.6667, 0.3333, 0.3727], ["Si", 0.8333, 0.6667, 0.3727], ["Si", 0.8333, 0.1667, 0.3727], ["C", 0.1667, 0.6667, 0.3592], ["C", 0.3333, 0.0, 0.3592], ["C", 0.1667, 0.1667, 0.3592], ["C", 0.3333, 0.5, 0.3592], ["C", 0.5, 0.8333, 0.3592], ["C", 0.5, 0.3333, 0.3592], ["C", 0.6667, 0.6667, 0.3592], ["C", 0.8333, 0.0, 0.3592], ["C", 0.6667, 0.1667, 0.3592], ["C", 0.8333, 0.5, 0.3592], ["C", 0.0, 0.8333, 0.3592], ["C", 0.0, 0.3333, 0.3592], ["H", 0.1667, 0.6667, 0.3362], ["H", 0.3333, 0.0, 0.3362], ["H", 0.1667, 0.1667, 0.3362], ["H", 0.3333, 0.5, 0.3362], ["H", 0.5, 0.8333, 0.3362], ["H", 0.5, 0.3333, 0.3362], ["H", 0.6667, 0.6667, 0.3362], ["H", 0.8333, 0.0, 0.3362], ["H", 0.6667, 0.1667, 0.3362], ["H", 0.8333, 0.5, 0.3362], ["H", 0.0, 0.8333, 0.3362], ["H", 0.0, 0.3333, 0.3362], ["Si", 0.9976, 0.4953, 0.9999], ["Si", 0.1648, 0.8368, 0.0005], ["Si", 0.998, 0.0, 0.9994], ["Si", 0.1693, 0.3356, 0.0024], ["Si", 0.3305, 0.6695, 0.9999], ["Si", 0.3337, 0.1684, 0.9993], ["Si", 0.4984, 0.5025, 0.9998], ["Si", 0.66, 0.8346, 0.9983], ["Si", 0.5005, 0.0059, 1.0], ["Si", 0.6646, 0.3371, 0.0002], ["Si", 0.8303, 0.6652, 0.9988], ["Si", 0.8367, 0.1691, 0.9992], ["C", 0.1638, 0.6678, 0.013], ["C", 0.3333, 0.0025, 0.0135], ["C", 0.166, 0.1657, 0.0134], ["C", 0.3343, 0.5044, 0.0139], ["C", 0.4974, 0.8367, 0.0131], ["C", 0.498, 0.3356, 0.0133], ["C", 0.6654, 0.6693, 0.0123], ["C", 0.8306, 0.9997, 0.0123], ["C", 0.6694, 0.1709, 0.0127], ["C", 0.8322, 0.501, 0.0133], ["C", 0.9964, 0.8334, 0.013], ["C", 0.0005, 0.3321, 0.0142], ["Si", 0.1661, 0.6668, 0.0538], ["Si", 0.3334, 0.0003, 0.054], ["Si", 0.1664, 0.1658, 0.0541], ["Si", 0.3339, 0.5011, 0.0543], ["Si", 0.4995, 0.8338, 0.0538], ["Si", 0.4994, 0.3337, 0.054], ["Si", 0.6666, 0.6672, 0.0535], ["Si", 0.8327, 0.9997, 0.0535], ["Si", 0.6676, 0.1675, 0.0538], ["Si", 0.8331, 0.5004, 0.0538], ["Si", 0.9988, 0.833, 0.0538], ["Si", 0.9995, 0.3326, 0.0544], ["C", 0.1667, 0.5, 0.0676], ["C", 0.3333, 0.8333, 0.0676], ["C", 0.1667, 1.0, 0.0676], ["C", 0.3333, 0.3333, 0.0676], ["C", 0.5, 0.6667, 0.0676], ["C", 0.5, 0.1667, 0.0676], ["C", 0.6667, 0.5, 0.0676], ["C", 0.8333, 0.8333, 0.0676], ["C", 0.6667, 1.0, 0.0676], ["C", 0.8333, 0.3333, 0.0676], ["C", 0.0, 0.6667, 0.0676], ["C", 0.0, 0.1667, 0.0676], ["Si", 0.1667, 0.5, 0.1083], ["Si", 0.3333, 0.8333, 0.1083], ["Si", 0.1667, 1.0, 0.1083], ["Si", 0.3333, 0.3333, 0.1083], ["Si", 0.5, 0.6667, 0.1083], ["Si", 0.5, 0.1667, 0.1083], ["Si", 0.6667, 0.5, 0.1083], ["Si", 0.8333, 0.8333, 0.1083], ["Si", 0.6667, 1.0, 0.1083], ["Si", 0.8333, 0.3333, 0.1083], ["Si", 0.0, 0.6667, 0.1083], ["Si", 0.0, 0.1667, 0.1083], ["C", 0.1667, 0.6667, 0.1219], ["C", 0.3333, 0.0, 0.1219], ["C", 0.1667, 0.1667, 0.1219], ["C", 0.3333, 0.5, 0.1219], ["C", 0.5, 0.8333, 0.1219], ["C", 0.5, 0.3333, 0.1219], ["C", 0.6667, 0.6667, 0.1219], ["C", 0.8333, 0.0, 0.1219], ["C", 0.6667, 0.1667, 0.1219], ["C", 0.8333, 0.5, 0.1219], ["C", 0.0, 0.8333, 0.1219], ["C", 0.0, 0.3333, 0.1219], ["Si", 0.1667, 0.6667, 0.1625], ["Si", 0.3333, 0.0, 0.1625], ["Si", 0.1667, 0.1667, 0.1625], ["Si", 0.3333, 0.5, 0.1625], ["Si", 0.5, 0.8333, 0.1625], ["Si", 0.5, 0.3333, 0.1625], ["Si", 0.6667, 0.6667, 0.1625], ["Si", 0.8333, 0.0, 0.1625], ["Si", 0.6667, 0.1667, 0.1625], ["Si", 0.8333, 0.5, 0.1625], ["Si", 0.0, 0.8333, 0.1625], ["Si", 0.0, 0.3333, 0.1625], ["C", 1.0, 0.5, 0.1759], ["C", 0.1667, 0.8333, 0.1759], ["C", 0.0, 0.0, 0.1759], ["C", 0.1667, 0.3333, 0.1759], ["C", 0.3333, 0.6667, 0.1759], ["C", 0.3333, 0.1667, 0.1759], ["C", 0.5, 0.5, 0.1759], ["C", 0.6667, 0.8333, 0.1759], ["C", 0.5, 1.0, 0.1759], ["C", 0.6667, 0.3333, 0.1759], ["C", 0.8333, 0.6667, 0.1759], ["C", 0.8333, 0.1667, 0.1759], ["Si", 1.0, 0.5, 0.2166], ["Si", 0.1667, 0.8333, 0.2166], ["Si", 0.0, 0.0, 0.2166], ["Si", 0.1667, 0.3333, 0.2166], ["Si", 0.3333, 0.6667, 0.2166], ["Si", 0.3333, 0.1667, 0.2166], ["Si", 0.5, 0.5, 0.2166], ["Si", 0.6667, 0.8333, 0.2166], ["Si", 0.5, 1.0, 0.2166], ["Si", 0.6667, 0.3333, 0.2166], ["Si", 0.8333, 0.6667, 0.2166], ["Si", 0.8333, 0.1667, 0.2166], ["C", 0.1667, 0.6667, 0.2301], ["C", 0.3333, 0.0, 0.2301], ["C", 0.1667, 0.1667, 0.2301], ["C", 0.3333, 0.5, 0.2301], ["C", 0.5, 0.8333, 0.2301], ["C", 0.5, 0.3333, 0.2301], ["C", 0.6667, 0.6667, 0.2301], ["C", 0.8333, 0.0, 0.2301], ["C", 0.6667, 0.1667, 0.2301], ["C", 0.8333, 0.5, 0.2301], ["C", 0.0, 0.8333, 0.2301], ["C", 0.0, 0.3333, 0.2301], ["H", 0.1667, 0.6667, 0.2532], ["H", 0.3333, 0.0, 0.2532], ["H", 0.1667, 0.1667, 0.2532], ["H", 0.3333, 0.5, 0.2532], ["H", 0.5, 0.8333, 0.2532], ["H", 0.5, 0.3333, 0.2532], ["H", 0.6667, 0.6667, 0.2532], ["H", 0.8333, 0.0, 0.2532], ["H", 0.6667, 0.1667, 0.2532], ["H", 0.8333, 0.5, 0.2532], ["H", 0.0, 0.8333, 0.2532], ["H", 0.0, 0.3333, 0.2532], ["O", 0.772, 0.7785, 0.6688], ["O", 0.2157, 0.779, 0.7899], ["Sc", 0.428, 0.8466, 0.7071], ["Sc", 0.354, 0.1136, 0.7081], ["O", 0.2412, 0.6102, 0.7345], ["Sc", 0.1483, 0.876, 0.7615], ["O", 0.1414, 0.362, 0.9135], ["Sc", 0.2423, 0.2793, 0.7675], ["O", 0.4307, 0.4014, 0.7911], ["O", 0.2021, 0.7913, 0.8484], ["O", 0.8489, 0.1131, 0.8332], ["Sc", 0.228, 0.4455, 0.7118], ["O", 0.86, 0.059, 0.6911], ["O", 0.6838, 0.3417, 0.624], ["O", 0.171, 0.3245, 0.8492], ["O", 0.1821, 0.339, 0.9671], ["O", 0.9684, 0.9736, 0.6265], ["O", 0.4951, 0.4938, 0.6254], ["O", 0.5105, 0.0226, 0.9644], ["Sc", 0.6035, 0.451, 0.9337], ["O", 0.0525, 0.2656, 0.7294], ["O", 0.5055, 0.5013, 0.847], ["O", 0.0161, 0.6038, 0.893], ["O", 0.012, 0.4961, 0.625], ["O", 0.8195, 0.5817, 0.8409], ["Sc", 0.7928, 0.9802, 0.6495], ["O", 0.361, 0.4167, 0.7374], ["Sc", 0.3337, 0.4759, 0.8245], ["Sc", 0.5545, 0.4126, 0.7489], ["Sc", 0.3545, 0.7836, 0.8224], ["O", 0.9032, 0.8794, 0.7322], ["O", 0.4123, 0.681, 0.9101], ["O", 0.8406, 0.6424, 0.6243], ["Sc", 0.0401, 0.0769, 0.7173], ["O", 0.1878, 0.0868, 0.7488], ["O", 0.5603, 0.8279, 0.6765], ["O", 0.4226, 0.4236, 0.9086], ["Sc", 0.5534, 0.1876, 0.6537], ["Sc", 0.0247, 0.6954, 0.8218], ["O", 0.6388, 0.0274, 0.9144], ["O", 0.1866, 0.1345, 0.6863], ["Sc", 0.6904, 0.1958, 0.9402], ["Sc", 0.2318, 0.708, 0.8843], ["O", 0.4985, 0.2211, 0.7369], ["Sc", 0.3408, 0.8534, 0.647], ["Ca", 0.8051, 0.823, 0.9363], ["O", 0.3536, 0.1699, 0.6256], ["O", 0.3426, 0.6761, 0.6248], ["Sc", 0.2365, 0.0089, 0.9367], ["Sc", 0.884, 0.2511, 0.7005], ["Sc", 0.9576, 0.8005, 0.6507], ["Sc", 0.7169, 0.8193, 0.7101], ["Sc", 0.3189, 0.2913, 0.6549], ["Sc", 0.2329, 0.287, 0.8884], ["Sc", 0.8115, 0.5303, 0.8826], ["Sc", 0.1841, 0.5094, 0.6502], ["Sc", 0.5459, 0.6632, 0.6524], ["O", 0.0217, 0.5047, 0.8129], ["Sc", 0.0071, 0.3073, 0.8244], ["O", 0.0068, 0.6637, 0.747], ["Sc", 0.7225, 0.8957, 0.8231], ["O", 0.4708, 0.2812, 0.6774], ["O", 0.6538, 0.6277, 0.7327], ["O", 0.4325, 0.0077, 0.6797], ["O", 0.5752, 0.8538, 0.7334], ["O", 0.6978, 0.3501, 0.9087], ["O", 0.8484, 0.174, 0.9629], ["O", 0.3335, 0.6711, 0.9644], ["O", 0.9629, 0.6527, 0.677], ["O", 0.2508, 0.8819, 0.7223], ["O", 0.3358, 0.1646, 0.964], ["Ca", 0.6652, 0.0368, 0.8677], ["O", 0.998, 0.0048, 0.9635], ["O", 0.3402, 0.4867, 0.6734], ["O", 0.5048, 0.0084, 0.6238], ["O", 0.1397, 0.1043, 0.9126], ["O", 0.8255, 0.146, 0.6252], ["O", 0.0488, 0.4326, 0.6856], ["O", 0.3388, 0.6246, 0.7961], ["O", 0.9931, 0.4773, 0.9657], ["O", 0.3529, 0.6444, 0.8545], ["O", 0.5571, 0.9305, 0.8247], ["Sc", 0.0394, 0.1944, 0.9417], ["O", 0.7202, 0.4972, 0.777], ["Sc", 0.4723, 0.8563, 0.9367], ["Sc", 0.3271, 0.5044, 0.9388], ["O", 0.6826, 0.7254, 0.7962], ["O", 0.6527, 0.8206, 0.6224], ["O", 0.7506, 0.2884, 0.6769], ["O", 0.1634, 0.8348, 0.6261], ["O", 0.6546, 0.3365, 0.9648], ["Sc", 0.6474, 0.536, 0.8138], ["Ca", 0.0171, 0.6466, 0.9405], ["Ca", 0.4926, 0.6608, 0.7611], ["O", 0.1602, 0.8475, 0.9653], ["O", 0.9867, 0.8138, 0.7922], ["O", 0.6447, 0.8359, 0.963], ["O", 0.6838, 0.8316, 0.8639], ["O", 0.8255, 0.659, 0.9631], ["Sc", 0.5283, 0.6403, 0.8788], ["O", 0.7174, 0.6234, 0.9056], ["Sc", 0.1013, 0.6707, 0.7088], ["O", 0.1337, 0.3502, 0.7905], ["Sc", 0.1478, 0.5703, 0.7764], ["Sc", 0.8534, 0.4709, 0.6521], ["Sc", 0.8327, 0.7018, 0.7609], ["O", 0.2993, 0.8724, 0.9143], ["O", 0.1774, 0.3406, 0.6263], ["O", 0.2599, 0.7041, 0.6781], ["O", 0.4929, 0.5026, 0.964]]}, "definitions": "The barrier for holes is the channel's valence edge less the insulator's, and that for electrons is the insulator's conduction edge less the channel's. By our own rule, the glass's valence edge passes over one filled level for every 20 anions, which in oxides usually puts it 0.2 to 0.7 eV under the highest, and with nitrogen can put it further. Its conduction edge passes over up to as many empty levels that are spread over fewer than ten atoms.", "run_times": ["r²SCAN and HSE06 on the channel's crystal (8 atoms): 8 s on 16 vCPUs (Intel Xeon).", "melt, quench and vibrations of the glass with PET-MAD, 6 runs (108 atoms): 1,963 to 2,852 s each on 4 vCPUs (AMD EPYC).", "r²SCAN relaxation of the glass in the DFT code, 6 runs (108 atoms): 158 to 622 s each on 16 vCPUs (AMD EPYC, Intel Xeon).", "levels of the glass in the DFT code, once with HSE06 and twice with dielectric-dependent PBE0, 6 runs (108 atoms): 505 to 975 s each on 16 vCPUs (AMD EPYC, Intel Xeon).", "melt and quench of the insulator on the channel with PET-MAD, 10 runs (278 atoms): 861 to 1,828 s each on 16 vCPUs (AMD EPYC, Intel Xeon).", "r²SCAN relaxation of the stack in the DFT code, 10 runs (374 atoms): 223 to 582 s each on 16 vCPUs (Intel Xeon)."]}